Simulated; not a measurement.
{"formula": "Y4Sc3Rh2", "space_group": "C2/m", "property": "magnetic ground state among collinear orders", "method": {"name": "r²SCAN", "program": "dft", "known_error": "On metals with no moment on V to Ni or in an f shell in our tests, it told rightly whether a magnet has a net moment or is an antiferromagnet in 4 of 7, gave moments to 7 of 18 that have no magnetic order, and made weak magnets' moments several times too large. Its competing phases and elements may have used any of our builds. Put on one zero, their energies agreed within 0.13 meV per atom in nine of ten, but about one magnetic run in fifty ended in another state."}, "notes": ["The moments are spins alone, and a site's is that within a sphere whose radius is about 0.4 of its atom's shortest bond.", "A label such as Sc1 counts that element's sites, in the structure's order."], "caution": "Some of these results are doubtful; see the notes after them.", "values": {"magnetic_order": "ferromagnetic", "kind_of_order_is_decided_in_this_method": true, "net_moment_μB_per_formula_unit": 0.37, "magnetisation_T": 0.019, "site_moments_μB": {"Sc1": -0.05, "Sc2": 0.14}, "spin_polarisation_at_fermi_level_percent": -11, "list_of_orders": [{"order": "parallel spins", "energy_meV_per_magnetic_atom": 0}, {"order": "no moments", "energy_meV_per_magnetic_atom": 17.9}, {"order": "parallel spins with another filling of the orbitals", "energy_meV_per_magnetic_atom": 18.2}]}, "structure": {"cell": {"a": 16.101, "b": 3.664, "c": 8.48, "beta": 112.5}, "sites": [["Y", "4i", 0.2293, 0, 0.1613], ["Y", "4i", 0.3819, 0, 0.6145], ["Sc", "2a", 0, 0, 0], ["Sc", "4i", 0.0712, 0, 0.6917], ["Rh", "4i", 0.3868, 0, 0.0685]], "relaxed_in": "r²SCAN", "starting_structure": "a calculated one from the Alexandria database"}, "ground_state": {"method": "r²SCAN", "program": "dft", "energy_above_hull_meV_per_atom": 59}, "notes_on_the_results": {"notes": ["By their coarse meshes of k-points, the list's energies can be several meV off.", "The polarisation is averaged over about 0.1 eV, and is negative since it favours the minority spin.", "DFT often gives a metal weak moments that the real one lacks, so this one's may not be real.", "This is the lowest state found from 11 collinear starts. The list's distances and energies, per magnetic atom, are from rougher runs with fewer k-points, on the structure relaxed from parallel spins. With the two compared states relaxed and with the full k-points, the best other state lies 14.0 meV per magnetic atom higher. The atoms that count as magnetic here are 2/3 of the Sc."]}}